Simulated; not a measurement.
{"formula": "AgInTeSe", "space_group": "I2_12_12_1", "property": "electronic permittivity and Born charges", "method": {"name": "HSE06 perturbation theory, with the ions held, on the structure from r²SCAN+rVV10", "program": "dft", "known_error": "In our tests of HSE06 on 19 crystals without moments, the electronic permittivity was typically 2% from the measured one, and at worst 35% too low."}, "notes": ["The structure's stability wasn't tested in HSE06.", "The remaining notes are on the crystal's structure and ground state.", "The ground state's two gaps alone don't show whether spin–orbit coupling has inverted the bands.", "r²SCAN+rVV10 puts Cu's and Ag's filled d levels too high, so such a compound's gap is typically 0.6 to 1.1 eV too narrow, and can close.", "With spin–orbit coupling a gap in r²SCAN+rVV10 is usually too narrow, unless the bands are inverted, so it needn't be nearer the real one than the gap without."], "caution": "Some of these results are doubtful; see the notes after them.", "values": {"electronic_permittivity": null, "refractive_index": null, "principal_refractive_indices": null, "birefringence": null, "reflectance_below_the_gap": null, "electronic_polarisability_Å3_per_formula_unit": null, "electronic_permittivity_tensor": null, "born_charges_e": null}, "structure": {"cell": {"a": 6.239, "b": 6.37, "c": 12.242}, "sites": [["Ag", "4c", 0, 0.25, 0.1101], ["In", "4c", 0, 0.25, 0.6203], ["Te", "4a", 0.7618, 0, 0.25], ["Se", "4b", 0.25, 0.9871, 0]], "relaxed_in": "r²SCAN+rVV10", "starting_structure": "a calculated one from the Materials Project"}, "ground_state": {"method": "r²SCAN+rVV10", "program": "dft", "energy_above_hull_meV_per_atom": 11, "magnetic_order": "none"}, "notes_on_the_results": {"notes": ["The numbers that follow are only as calculated, and are too unsure to count as results. The response to a field didn't converge with the k-points of our usual mesh, and no finer one was run.", "Electronic permittivity ε∞, with the ions held: 7.32 along a, 7.30 along b and 7.31 along c, with a mean of 7.31. Well below the gap and above the vibrations, the mean gives a refractive index of 2.704, and the birefringence is 0.005.", "Born charges in e, as means over directions: Ag +1.22, In +2.82, Te −1.79 (principal values −2.47, −1.54 and −1.36), Se −2.25 (principal values −2.97, −2.10 and −1.68).", "Where the gap without exact exchange is narrow or closed, as it is here, HSE06's electronic permittivity can be far off.", "Spin–orbit coupling may invert the bands, and these values, which leave it out, could then be far off."]}, "run_times": {"this_property": ["HSE06 single point (8 atoms, 32 k-points): 21 s on 16 vCPUs (AMD EPYC).", "HSE06 DFPT permittivity and Born charges with their ground state (8 atoms, 32 k-points): 15 min on 16 vCPUs (AMD EPYC).", "Together these used 4.2 vCPU-hours."]}}